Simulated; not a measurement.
{"formula": "C10H16ClN3O3", "space_group": "P-1", "property": "spin–orbit splittings at the band edges", "method": {"name": "r²SCAN with spin–orbit coupling", "program": "dft", "known_error": "In our tests on 11 semiconductors with no atom heavier than tellurium, r²SCAN's split-off energies were typically 5% under the measured ones (in Carrier and Wei, arXiv:cond-mat/0403409), while its gaps are usually too narrow, and its spin splittings have had only one test against measurement (Sakano et al., arXiv:1205.3005)."}, "notes": ["The bands, and so the gap, were made self-consistent with spin–orbit coupling, with no atom moved.", "The crystal has an inversion, which with time reversal keeps every level twofold, so no band's spins are split.", "Coordinates of k are in the reciprocal axes of the conventional cell."], "caution": "The crystal's structure or ground state is in some doubt; see the notes after the results.", "values": {"r²SCAN_gap_without_the_coupling_eV": 1.94, "r²SCAN_gap_with_the_coupling_eV": 1.94, "valence_top_at": "zone-boundary point k = (0.5, −0.5, 0)", "conduction_bottom_at": "zone-boundary point k = (0.5, −0.5, 0)", "valence_spin_splitting_meV": 0, "valence_spin_splitting_coefficient_α_eV_Å": 0, "conduction_spin_splitting_meV": 0, "conduction_spin_splitting_coefficient_α_eV_Å": 0}, "structure": {"cell": {"a": 7.218, "b": 9.093, "c": 9.534, "alpha": 109.63, "beta": 90.9, "gamma": 96.48}, "sites": [["C", "2i", 0.1136, 0.4033, 0.3219], ["C", "2i", 0.2093, 0.4971, 0.1145], ["C", "2i", 0.2218, 0.0555, 0.5983], ["C", "2i", 0.2405, 0.9469, 0.6705], ["C", "2i", 0.2569, 0.0186, 0.4475], ["C", "2i", 0.2898, 0.8017, 0.5916], ["C", "2i", 0.3058, 0.873, 0.3683], ["C", "2i", 0.3035, 0.4763, 0.4008], ["C", "2i", 0.3218, 0.7593, 0.4378], ["C", "2i", 0.3957, 0.566, 0.2007], ["H", "2i", -0.0073, 0.3205, 0.1075], ["H", "2i", 0.0114, 0.4866, 0.3552], ["H", "2i", 0.0647, 0.2963, 0.3448], ["H", "2i", 0.1107, 0.584, 0.1415], ["H", "2i", 0.2047, 0.266, 0.1223], ["H", "2i", 0.224, 0.4546, -0.0052], ["H", "2i", 0.2177, 0.9772, 0.7882], ["H", "2i", 0.244, 0.1028, 0.3916], ["H", "2i", 0.2928, 0.5054, 0.5202], ["H", "2i", 0.3057, 0.7221, 0.6522], ["H", "2i", 0.2941, 0.0058, 0.0766], ["H", "2i", 0.3264, 0.8468, 0.2507], ["H", "2i", 0.4033, 0.3907, 0.3662], ["H", "2i", 0.4517, 0.1455, 0.1122], ["H", "2i", 0.4566, 0.6644, 0.1689], ["H", "2i", 0.4936, 0.478, 0.1739], ["O", "2i", 0.1273, 0.2313, 0.8114], ["O", "2i", 0.1508, 0.3003, 0.6147], ["O", "2i", 0.3236, 0.1176, 0.1352], ["N", "2i", 0.1269, 0.3612, 0.1574], ["N", "2i", 0.1641, 0.2036, 0.6791], ["N", "2i", 0.3717, 0.6137, 0.3608], ["Cl", "2i", 0.2895, 0.7588, 0.9453]], "relaxed_in": "r²SCAN+rVV10", "starting_structure": "a measured one from the Crystallography Open Database"}, "ground_state": {"method": "r²SCAN+rVV10", "program": "dft", "energy_above_hull_meV_per_atom": 255, "magnetic_order": "none"}, "notes_on_the_results": {"notes": ["Without the coupling, neither edge is a threefold level that lies clear of the other bands, so no split-off energy is given.", "The remaining notes are on the crystal's structure and ground state.", "Its volume ends 6% smaller than in the measured structure from which it began. The calculation leaves out thermal and zero-point expansion.", "In our tests on crystals of molecules, so narrow a gap in r²SCAN+rVV10 was typically 25 to 40% narrower than HSE06's, which may itself be too narrow."]}, "run_times": {"this_property": ["r²SCAN single point, 2 runs (66 atoms): 6 s (24 k-points) and 27 s (72 k-points) on 16 vCPUs.", "r²SCAN single point with band energies, 2 runs (66 atoms, 24 k-points): 12 s (bands at 38 k-points) and 35 s (bands at 76 k-points) on 16 vCPUs.", "r²SCAN+SOC single point with band energies (66 atoms, 24 k-points, with a search for the band edges over many further k-points): 27 s on 16 vCPUs (AMD EPYC).", "Together these used 29 vCPU-minutes."]}}